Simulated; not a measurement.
{"material": "A free film of monoclinic (P2₁/c) ZrO2 with (001) faces, 8 layers of cations thick, at its crystal's own lattice, with 2 × (O replaced by 2 F) on each face of the cell", "series": ["A free film of monoclinic (P2₁/c) ZrO2 with (001) faces, 8 layers of cations thick, at its crystal's own lattice, with both faces ended alike. What changes is the ending.", "A free film of monoclinic (P2₁/c) ZrO2 with (001) faces, at its crystal's own lattice, with 2 × (O replaced by 2 F) on each face of the cell. What changes is the thickness.", "A free film of a compound in the phase monoclinic (P2₁/c) with (001) faces, 8 layers of cations thick, at its crystal's own lattice, with 2 × (O replaced by 2 F) on each face of the cell. What changes is the compound.", "A free film of ZrO2 with faces that come from the fluorite cube's {100}, 8 layers of cations thick, at its crystal's own lattice, with 2 × (O replaced by 2 F) on each face of the cell. What changes is the phase and its face."], "method": "Plane-wave PAW DFT in VASP 6.6.1, with static nuclei and a 600 eV cutoff, on a neutral periodic film of Zr16O28F8 with 14 Å of vacuum and a dipole correction. It was cut from the crystal's r²SCAN+rVV10 structure (indexed on a cell of 5.130, 5.234 and 5.291 Å at 90.0°, 99.1° and 90.0°), with a face of 5.130 × 5.234 Å at 90.0°. Energies are on a 2×2 k-mesh that is shifted off Γ. Levels are on a 2×2 one with Γ, which can miss a band's edge, and so are HSE06's energies, as differences from r²SCAN+rVV10's. One-shot HSE06 is HSE06's energy and levels on r²SCAN+rVV10's orbitals, without self-consistency. There is no vibrational energy, substrate or electrode. The learned potential PET-MAD, with an electrostatic term of ours, relaxed 519 arrangements of a face on 1 cut of the crystal, with the inside held, and then 12 whole films. It also relaxed 4 starts made from the forms that like films take at another thickness or strain, in a smaller cell or in a like compound. With steps from PET-MAD, r²SCAN+rVV10 relaxed 1 structure. No larger cell was searched, and no other phase unless this film or a like one fell into it. Every atom was free, with no symmetry. The other functionals' values are single points on that structure and on its crystal's. By our own marks, a film keeps its phase if at most a twentieth of its middle layers' bonds break, as few are new, and as vectors they lie within 0.42 Å of the crystal's on average. A bond that moves by over 1.2 Å counts as broken.", "known_errors": ["We have no measured energy for this sort of ending.", "The crystals' ionisation energies in HSE06, one-shot or self-consistent, against 9 from photoemission on oxides and GaN: 7% off on average (our mark is 10%), and 3 are too large in size; the changes between them are 71% off (mark 50%), and 24 of 27 go the right way. This missed our marks.", "A search with twice the effort, from another seed, found a lower form, by over 0.02 J/m², in 3 of 34 films with an ending or moved ions that keep their phase. The largest gain was 0.09 J/m², or 8% of their mean surface energy.", "The records give the forms so found, but a film with no such start may have missed as much.", "In PBEsol, Quantum ESPRESSO's energies for each area differ from VASP's by 1.1% on average, in 82 of our bare films.", "On average over the 319 of our bare ZrO2 films that had both, one-shot HSE06 differs from self-consistent HSE06 by 0.2% in the energy for each area, +0.05 eV (+0.6%) in the ionisation energy and +0.12 eV (+2.4%) in the gap."], "thickness_at_the_crystal's_density_nm": 2.09, "r²SCAN+rVV10_phase": "Of the 70 bonds that its middle has as cut, it has broken 0, and it has made 0 new. As vectors they lie 0.04 Å from the crystal's. The coordination there is 6.8. So it keeps its phase.", "energies": {"about": "The film's energy over that of its crystal and the gases, for the area of its two faces, so it's their mean. The cell takes up 8 HF and gives off 4 H2O, as free molecules at 0 K.", "surface_energy_J_per_m2": {"r²SCAN+rVV10": -0.971, "r²SCAN": -1.098, "PBEsol": -0.914, "LDA": -1.041, "one-shot HSE06": -0.97, "HSE06": -0.975}, "the_compound's_usual_phase": "monoclinic (P2₁/c)", "the_film's_energy_over_that_phase's_crystal_and_the_gases_meV_per_cation": {"r²SCAN+rVV10": -203.4, "r²SCAN": -229.9, "PBEsol": -191.4, "LDA": -218.0, "one-shot HSE06": -203.2, "HSE06": -204.3}, "coverage": "7.45 × (O replaced by 2 F) per nm²", "energy_of_the_change_from_the_bare_film_eV": {"for": "each (O replaced by 2 F)", "r²SCAN+rVV10": -2.349, "r²SCAN": -2.246, "PBEsol": -2.065, "LDA": -2.419, "one-shot HSE06": -2.052, "HSE06": -2.057, "methods_agree_on_the_sign": "yes"}}, "r²SCAN+rVV10_stress": {"about": "The film's stress beyond its crystal's, as the mean of its two faces. It's positive where a face would shrink, and x is along the cell's first axis.", "surface_stress_N_per_m": {"xx": 0.13, "yy": -1.03, "xy": -1.35}}, "levels_eV": {"the_top's_vacuum_over_the_bottom's": {"r²SCAN+rVV10": 0.0, "r²SCAN": 0.0, "PBEsol": 0.0, "LDA": 0.0, "HSE06": 0.0}, "about_the_edges": "Against the vacuum beside each face. The film's own edges are its last filled and first empty levels, wherever in the film they lie. The crystal's edges are those of the bulk, placed by the mean potential at the middle layers' cations, so they leave out surface states and confinement.", "the_film's_own_edges": {"r²SCAN+rVV10": {"top": {"ionisation_energy": 9.4, "electron_affinity": 5.16}, "bottom": {"ionisation_energy": 9.4, "electron_affinity": 5.16}, "gap": 4.24}, "one-shot HSE06": {"top": {"ionisation_energy": 10.14, "electron_affinity": 4.72}, "bottom": {"ionisation_energy": 10.14, "electron_affinity": 4.72}, "gap": 5.42}, "HSE06": {"top": {"ionisation_energy": 10.24, "electron_affinity": 4.91}, "bottom": {"ionisation_energy": 10.24, "electron_affinity": 4.91}, "gap": 5.33}}, "the_crystal's_edges": {"r²SCAN+rVV10": {"top": {"ionisation_energy": 9.34, "electron_affinity": 5.2}, "bottom": {"ionisation_energy": 9.34, "electron_affinity": 5.2}, "gap": 4.14}, "one-shot HSE06": {"top": {"ionisation_energy": 10.07, "electron_affinity": 4.76}, "bottom": {"ionisation_energy": 10.07, "electron_affinity": 4.76}, "gap": 5.31}, "HSE06": {"top": {"ionisation_energy": 10.18, "electron_affinity": 4.96}, "bottom": {"ionisation_energy": 10.18, "electron_affinity": 4.96}, "gap": 5.22}}, "change_in_the_crystal's_ionisation_energy_from_the_bare_film_as_the_faces'_mean": {"r²SCAN+rVV10": 1.74, "one-shot HSE06": 1.74, "HSE06": 1.86, "methods_agree_on_the_sign": "yes"}}, "r²SCAN+rVV10_structure": {"about": "Coordinations are Hoppe's effective ones, with their weighted bond lengths. An anion's charge is Bader's, with its hydrogens'. A face's anions are those down to 1.2 Å under its outer layer of cations.", "space_group_within_0.05_A": "P-1", "its_cut_leaves_two_like_faces": true, "the_crystal": {"coordination": 6.7, "bond_A": 2.143, "bader_charge_e": 2.67, "anions": ["4 O on 3 cations at 2.10 Å, -1.31 e", "4 O on 4 cations at 2.21 Å, -1.36 e"]}, "layers_of_cations_from_the_top": {"coordination": [6.6, 6.8, 6.8, 6.8, 6.8, 6.8, 6.8, 6.6], "bond_A": [2.094, 2.147, 2.144, 2.144, 2.144, 2.144, 2.148, 2.094], "bader_charge_e": [2.77, 2.67, 2.67, 2.67, 2.67, 2.67, 2.67, 2.77]}, "spacings_between_them_A": [2.621, 2.593, 2.604, 2.605, 2.604, 2.594, 2.622], "their_changes_from_the_crystal's_percent": [0.4, -0.7, -0.3, -0.3, -0.3, -0.7, 0.4], "each_face's_anions_and_any_foreign_ones_inside": {"top": ["1 F on 1 cation at 1.89 Å, -0.65 e", "3 F on 2 cations at 2.10 Å, -0.75 e", "1 O on 3 cations at 2.11 Å, -1.31 e"], "bottom": ["1 F on 1 cation at 1.89 Å, -0.65 e", "3 F on 2 cations at 2.10 Å, -0.75 e", "1 O on 3 cations at 2.11 Å, -1.31 e"]}, "cell_A": [[5.13, 0.0, 0.0], [0.0, 5.234, 0.0], [0.0, 0.0, 36.3]], "fractional_positions": {"F": "0.5867 0.9150 0.8074; 0.2261 0.2571 0.7834; 0.1356 0.7398 0.7811; 0.8069 0.1279 0.7502; 0.2302 0.8722 0.2499; 0.9011 0.2605 0.2188; 0.8118 0.7432 0.2166; 0.4502 0.0838 0.1926", "Zr": "0.4480 0.9504 0.7595; 0.0229 0.4651 0.7431; 0.5349 0.5377 0.6848; 0.1012 0.0395 0.6733; 0.6152 0.9598 0.6134; 0.1804 0.4588 0.6018; 0.6951 0.5402 0.5417; 0.2614 0.0404 0.5301; 0.7759 0.9592 0.4699; 0.3421 0.4594 0.4583; 0.8569 0.5408 0.3982; 0.4222 0.0399 0.3866; 0.9361 0.9603 0.3267; 0.5024 0.4620 0.3152; 0.0143 0.5348 0.2569; 0.5892 0.0493 0.2405", "O": "0.6668 0.6371 0.7403; 0.3273 0.2331 0.7167; 0.2245 0.7519 0.7129; 0.8906 0.3631 0.6886; 0.7498 0.8547 0.6683; 0.4080 0.2600 0.6455; 0.3081 0.7415 0.6411; 0.9637 0.1479 0.6190; 0.8332 0.6501 0.5962; 0.4875 0.2404 0.5742; 0.3887 0.7581 0.5692; 0.0414 0.3474 0.5477; 0.9152 0.8471 0.5242; 0.5680 0.2587 0.5026; 0.4693 0.7409 0.4974; 0.1221 0.1525 0.4759; 0.9958 0.6522 0.4524; 0.6487 0.2415 0.4308; 0.5498 0.7592 0.4258; 0.2040 0.3494 0.4039; 0.0737 0.8516 0.3811; 0.7292 0.2582 0.3590; 0.6292 0.7397 0.3545; 0.2874 0.1451 0.3317; 0.1465 0.6365 0.3114; 0.8127 0.2478 0.2871; 0.7099 0.7667 0.2833; 0.3705 0.3629 0.2596"}}, "run_times": ["a crystal's r²SCAN+rVV10 relaxation in VASP, with steps from PET-MAD (12 atoms): 274 s on 16 vCPUs (AMD EPYC).", "a search of the faces with the learned potential PET-MAD, 5 runs (48 to 52 atoms): 76 to 267 s each on 16 vCPUs (AMD EPYC, Intel Xeon).", "a film's r²SCAN+rVV10 relaxation in VASP, with steps from PET-MAD, 2 runs (48 to 52 atoms): 819 to 1,218 s each on 16 vCPUs (AMD EPYC).", "relaxations with the learned potential PET-MAD, 3 runs (48 to 52 atoms): 28 to 47 s each on 8 vCPUs (AMD EPYC).", "a film's single points in VASP, in r²SCAN+rVV10, r²SCAN, PBEsol and the LDA, with Bader's charges by critic2, 2 runs (48 to 52 atoms): 1,105 to 1,173 s each on 16 vCPUs (AMD EPYC).", "a film's one-shot HSE06 single point in VASP, after one in r²SCAN+rVV10, 2 runs (48 to 52 atoms): 734 to 1,097 s each on 16 vCPUs (AMD EPYC).", "a film's HSE06 single point in VASP, after one in r²SCAN+rVV10, 2 runs (48 to 52 atoms): 3,374 to 6,276 s each on 32 vCPUs (AMD EPYC, Intel Xeon).", "a crystal's single points in VASP, in r²SCAN+rVV10, r²SCAN, PBEsol and the LDA, with Bader's charges by critic2 (12 atoms): 157 s on 8 vCPUs (Intel Xeon).", "a crystal's one-shot HSE06 single point in VASP, after one in r²SCAN+rVV10, 2 runs (12 atoms): 108 to 197 s each on 8 vCPUs (AMD EPYC, Intel Xeon).", "a crystal's HSE06 single point in VASP, after one in r²SCAN+rVV10 (12 atoms): 645 s on 16 vCPUs (Intel Xeon).", "a crystal's single points in VASP, in r²SCAN+rVV10, r²SCAN, PBEsol and the LDA, with Bader's charges by critic2 (12 atoms): 179 s on 16 vCPUs (AMD EPYC).", "a crystal's HSE06 single point in VASP, after one in r²SCAN+rVV10 (12 atoms): 1,148 s on 32 vCPUs (AMD EPYC).", "a molecule's r²SCAN+rVV10 relaxation in VASP, and its single points in the other functionals, 2 runs (2 to 3 atoms): 457 to 496 s each on 16 vCPUs (AMD EPYC)."]}